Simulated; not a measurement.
{"series": "O crossing amorphous conductors", "what_changes": "the host", "about": "These values are gathered from the members' own records, and the series may have further members that aren't given here. A pair of members is compared in the methods that have both. The methods disagree on it if two put it in opposite orders, each by more than any stated margin, and it's otherwise too close to tell if one is within that margin. Signs are counted likewise. A percentage is null where the mean size is within the margin. Agreement between methods doesn't show that they're right.", "quantities": [{"quantity": "the solution energy at a cell's lowest site, from the element's gas (or diamond, or α-boron), in eV", "methods_and_checks": [{"for": ["amorphous Al₆₀Ti₄₀", "amorphous Cu₅₀Ta₅₀", "amorphous Cu₅₀Zr₅₀", "amorphous Hf₄₁Si₁₁N₄₈", "amorphous Ir₄₅Ta₅₅", "amorphous MoN", "amorphous Mo₂C", "amorphous Mo₃₆Si₁₈N₄₆", "amorphous NbN", "amorphous Ni₅₀Ta₅₀", "amorphous Ni₅₀Zr₅₀", "amorphous Ni₅₅W₄₅", "amorphous Ni₆₀Nb₄₀", "amorphous Pd₈₀Si₂₀", "amorphous Ru₃₇Ta₃₇N₂₆", "amorphous Ru₄₆W₂₈N₂₆", "amorphous Ru₅₀Ta₅₀", "amorphous Ru₅₀Ti₅₀", "amorphous Ru₅₀Zr₅₀", "amorphous Ru₇₀Ta₃₀", "amorphous Ru₇₂B₂₈", "amorphous Ru₈₀P₂₀", "amorphous TaB₂", "amorphous TaC", "amorphous Ta₂N", "amorphous Ta₃₆Si₁₄N₅₀", "amorphous Ta₃₉Al₁₄N₄₇", "amorphous Ta₄N", "amorphous Ta₄N₅", "amorphous Ta₅₀C₂₅N₂₅", "amorphous Ta₅₀N₃₂O₁₈", "amorphous Ta₅₀Si₂₀N₃₀", "amorphous Ta₇₅Si₂₅", "amorphous TiB₂", "amorphous TiN", "amorphous TiSi", "amorphous Ti₃₅Al₁₅N₅₀", "amorphous Ti₃₅Si₂₂N₄₃", "amorphous Ti₃₇Al₂₇C₃₆", "amorphous Ti₃₈B₂₅N₃₇", "amorphous Ti₄₂C₁₇N₄₁", "amorphous Ti₄₂Si₈N₅₀", "amorphous Ti₄₇N₃₃O₂₀", "amorphous Ti₆₀Ni₄₀", "amorphous WN", "amorphous WSi₂", "amorphous W₂C", "amorphous W₂N", "amorphous W₃₆Si₁₄N₅₀", "amorphous W₃₉Si₂₃N₃₈", "amorphous W₄N", "amorphous W₅₀Si₂₀N₃₀", "amorphous W₆₄B₂₀N₁₆", "amorphous ZrB₂", "amorphous Zr₄₁Si₁₁N₄₈"], "about": "Plane-wave PAW DFT in VASP 6.6.1, as means over periodic cells of 100 to 120 atoms that learned potentials quenched. The learned potential PET-MAD-S 1.6 mapped the guest's sites and hops. r²SCAN chose among them, and relaxed the lowest site and the highest saddle. PBEsol and RPBE are single points on those structures, scaled to their own volumes of the host, and may themselves prefer others. No value includes vibrations, and the search can miss a lower site or chain. Between the cells of one glass, the activation energy of diffusion has a standard deviation of about 15%. The solution energy's is 0.06 eV for H in alloys and 0.2 eV in nitrides and carbides (of a typical 0.4 eV), 0.2 to 0.3 eV for N, O and F (about 10%), 0.3 to 0.4 eV for B, C and Cl (35 to 50%), and 0.2, 0.45 and 0.7 eV for He, S and Ar (about 20%). Br's is 0.7 eV, as large as its typical value. A smaller difference between two hosts may be chance. This sort of case hasn't been checked against measurements. For H in metallic glasses, the same calculation mostly gave barriers that were too high, by 30 to 80%, and too low a D."}, {"for": ["amorphous Co₅₀Ta₅₀", "amorphous Co₅₀Zr₅₀", "amorphous Co₅₅W₄₅", "amorphous Co₆₉W₁₄P₁₇", "amorphous Ni₈₀P₂₀", "amorphous VN"], "about": "Plane-wave PAW DFT in VASP 6.6.1, as means over periodic cells of 100 to 120 atoms that learned potentials quenched. The learned potential PET-MAD-S 1.6 mapped the guest's sites and hops. PBEsol chose among them, and relaxed the lowest site and the highest saddle. r²SCAN and RPBE are single points on those structures, scaled to their own volumes of the host, and may themselves prefer others. r²SCAN overstates this host's moments. No value includes vibrations, and the search can miss a lower site or chain. Between the cells of one glass, the activation energy of diffusion has a standard deviation of about 15%. The solution energy's is 0.06 eV for H in alloys and 0.2 eV in nitrides and carbides (of a typical 0.4 eV), 0.2 to 0.3 eV for N, O and F (about 10%), 0.3 to 0.4 eV for B, C and Cl (35 to 50%), and 0.2, 0.45 and 0.7 eV for He, S and Ar (about 20%). Br's is 0.7 eV, as large as its typical value. A smaller difference between two hosts may be chance. This sort of case hasn't been checked against measurements. For H in metallic glasses, the same calculation mostly gave barriers that were too high, by 30 to 80%, and too low a D."}], "members": [{"member": "amorphous Al₆₀Ti₄₀", "r²SCAN": -4.9, "PBEsol": -4.84, "RPBE": -4.18}, {"member": "amorphous Co₅₀Ta₅₀"}, {"member": "amorphous Co₅₀Zr₅₀"}, {"member": "amorphous Co₅₅W₄₅"}, {"member": "amorphous Co₆₉W₁₄P₁₇"}, {"member": "amorphous Cu₅₀Ta₅₀", "note": "Its record lists doubts.", "r²SCAN": -4.18, "PBEsol": -4.07, "RPBE": -3.45}, {"member": "amorphous Cu₅₀Zr₅₀", "note": "Its record lists doubts.", "r²SCAN": -5.85, "PBEsol": -5.69, "RPBE": -4.95}, {"member": "amorphous Hf₄₁Si₁₁N₄₈", "note": "Its record lists doubts.", "r²SCAN": -5.47, "PBEsol": -5.0, "RPBE": -4.53}, {"member": "amorphous Ir₄₅Ta₅₅", "note": "Its record lists doubts.", "r²SCAN": -3.8, "PBEsol": -3.6, "RPBE": -3.09}, {"member": "amorphous MoN", "note": "The mean activation energies are over only 1 of the 3 cells. Its record lists doubts.", "r²SCAN": -3.12, "PBEsol": -3.1, "RPBE": -2.39}, {"member": "amorphous Mo₂C", "note": "Its record lists doubts.", "r²SCAN": -2.61, "PBEsol": -2.63, "RPBE": -1.97}, {"member": "amorphous Mo₃₆Si₁₈N₄₆", "note": "Its record lists doubts.", "r²SCAN": -3.53, "PBEsol": -3.28, "RPBE": -2.84}, {"member": "amorphous NbN", "note": "Its record lists doubts.", "r²SCAN": -4.21, "PBEsol": -3.96, "RPBE": -3.36}, {"member": "amorphous Ni₅₀Ta₅₀", "note": "Its record lists doubts.", "r²SCAN": -4.01, "PBEsol": -3.91, "RPBE": -3.27}, {"member": "amorphous Ni₅₀Zr₅₀", "note": "Its record lists doubts.", "r²SCAN": -5.39, "PBEsol": -5.12, "RPBE": -4.49}, {"member": "amorphous Ni₅₅W₄₅", "note": "Its record lists doubts.", "r²SCAN": -2.38, "PBEsol": -2.44, "RPBE": -1.8}, {"member": "amorphous Ni₆₀Nb₄₀", "note": "Its record lists doubts.", "r²SCAN": -3.61, "PBEsol": -3.56, "RPBE": -2.9}, {"member": "amorphous Ni₈₀P₂₀"}, {"member": "amorphous Pd₈₀Si₂₀", "r²SCAN": -0.82, "PBEsol": -0.66, "RPBE": -0.39}, {"member": "amorphous Ru₃₇Ta₃₇N₂₆", "note": "Its record lists doubts.", "r²SCAN": -3.43, "PBEsol": -3.31, "RPBE": -2.73}, {"member": "amorphous Ru₄₆W₂₈N₂₆", "note": "The mean activation energies are over only 1 of the 3 cells. Its record lists doubts.", "r²SCAN": -2.34, "PBEsol": -2.29, "RPBE": -1.73}, {"member": "amorphous Ru₅₀Ta₅₀", "r²SCAN": -3.44, "PBEsol": -3.31, "RPBE": -2.74}, {"member": "amorphous Ru₅₀Ti₅₀", "r²SCAN": -4.43, "PBEsol": -4.28, "RPBE": -3.69}, {"member": "amorphous Ru₅₀Zr₅₀", "note": "Its record lists doubts.", "r²SCAN": -5.04, "PBEsol": -4.79, "RPBE": -4.2}, {"member": "amorphous Ru₇₀Ta₃₀", "note": "Its record lists doubts.", "r²SCAN": -2.82, "PBEsol": -2.77, "RPBE": -2.17}, {"member": "amorphous Ru₇₂B₂₈", "note": "The mean activation energies are over only 2 of the 3 cells. Its record lists doubts.", "r²SCAN": -0.83, "PBEsol": -0.78, "RPBE": -0.36}, {"member": "amorphous Ru₈₀P₂₀", "note": "Its record lists doubts.", "r²SCAN": -0.71, "PBEsol": -0.72, "RPBE": -0.2}, {"member": "amorphous TaB₂", "note": "Its record lists doubts.", "r²SCAN": -2.47, "PBEsol": -2.44, "RPBE": -1.88}, {"member": "amorphous TaC", "note": "Its record lists doubts.", "r²SCAN": -4.03, "PBEsol": -3.9, "RPBE": -3.33}, {"member": "amorphous Ta₂N", "note": "Its record lists doubts.", "r²SCAN": -4.24, "PBEsol": -4.03, "RPBE": -3.51}, {"member": "amorphous Ta₃₆Si₁₄N₅₀", "note": "The mean activation energies are over only 2 of the 3 cells. Its record lists doubts.", "r²SCAN": -4.39, "PBEsol": -4.18, "RPBE": -3.65}, {"member": "amorphous Ta₃₉Al₁₄N₄₇", "note": "Its record lists doubts.", "r²SCAN": -4.72, "PBEsol": -4.47, "RPBE": -3.98}, {"member": "amorphous Ta₄N", "note": "Its record lists doubts.", "r²SCAN": -4.36, "PBEsol": -4.17, "RPBE": -3.6}, {"member": "amorphous Ta₄N₅", "note": "Its record lists doubts.", "r²SCAN": -4.55, "PBEsol": -4.37, "RPBE": -3.85}, {"member": "amorphous Ta₅₀C₂₅N₂₅", "note": "Its record lists doubts.", "r²SCAN": -4.03, "PBEsol": -4.0, "RPBE": -3.36}, {"member": "amorphous Ta₅₀N₃₂O₁₈", "note": "The chain is one on which the added O atom itself travels. Trading places with the host's own O wasn't searched, and may be easier. Its record lists doubts.", "r²SCAN": -4.32, "PBEsol": -4.26, "RPBE": -3.63}, {"member": "amorphous Ta₅₀Si₂₀N₃₀", "note": "Its record lists doubts.", "r²SCAN": -3.76, "PBEsol": -3.78, "RPBE": -3.04}, {"member": "amorphous Ta₇₅Si₂₅", "note": "Its record lists doubts.", "r²SCAN": -4.06, "PBEsol": -4.03, "RPBE": -3.31}, {"member": "amorphous TiB₂", "note": "Its record lists doubts.", "r²SCAN": -3.93, "PBEsol": -3.69, "RPBE": -3.17}, {"member": "amorphous TiN", "note": "The mean activation energies are over only 1 of the 2 cells. Its record lists doubts.", "r²SCAN": -5.24, "PBEsol": -4.89, "RPBE": -4.38}, {"member": "amorphous TiSi", "note": "Its record lists doubts.", "r²SCAN": -4.07, "PBEsol": -3.99}, {"member": "amorphous Ti₃₅Al₁₅N₅₀", "note": "The mean activation energies are over only 2 of the 3 cells. Its record lists doubts.", "r²SCAN": -5.31, "PBEsol": -4.98, "RPBE": -4.46}, {"member": "amorphous Ti₃₅Si₂₂N₄₃", "note": "Its record lists doubts.", "r²SCAN": -4.54, "PBEsol": -4.3, "RPBE": -3.79}, {"member": "amorphous Ti₃₇Al₂₇C₃₆", "note": "Its record lists doubts.", "r²SCAN": -4.81, "PBEsol": -4.43, "RPBE": -4.01}, {"member": "amorphous Ti₃₈B₂₅N₃₇", "note": "Its record lists doubts.", "r²SCAN": -4.69, "PBEsol": -4.56, "RPBE": -3.97}, {"member": "amorphous Ti₄₂C₁₇N₄₁", "note": "Its record lists doubts.", "r²SCAN": -4.14, "PBEsol": -3.9, "RPBE": -3.36}, {"member": "amorphous Ti₄₂Si₈N₅₀", "note": "Its record lists doubts.", "r²SCAN": -5.13, "PBEsol": -4.81, "RPBE": -4.34}, {"member": "amorphous Ti₄₇N₃₃O₂₀", "note": "The chain is one on which the added O atom itself travels. Trading places with the host's own O wasn't searched, and may be easier. Its record lists doubts.", "r²SCAN": -4.95, "PBEsol": -4.74, "RPBE": -4.17}, {"member": "amorphous Ti₆₀Ni₄₀", "r²SCAN": -5.88, "PBEsol": -5.74, "RPBE": -4.95}, {"member": "amorphous VN", "note": "The mean activation energies are over only 2 of the 3 cells. Its record lists doubts.", "PBEsol": -3.34, "r²SCAN": -3.53, "RPBE": -2.73}, {"member": "amorphous WN", "note": "The mean activation energies are over only 1 of the 3 cells. Its record lists doubts.", "r²SCAN": -2.85, "PBEsol": -2.77, "RPBE": -2.19}, {"member": "amorphous WSi₂", "note": "Its record lists doubts.", "r²SCAN": -3.05, "PBEsol": -2.86, "RPBE": -2.4}, {"member": "amorphous W₂C", "note": "Its record lists doubts.", "r²SCAN": -2.51, "PBEsol": -2.48, "RPBE": -1.89}, {"member": "amorphous W₂N", "note": "Its record lists doubts.", "r²SCAN": -3.46, "PBEsol": -3.46, "RPBE": -2.81}, {"member": "amorphous W₃₆Si₁₄N₅₀", "r²SCAN": -4.38, "PBEsol": -4.01, "RPBE": -3.54}, {"member": "amorphous W₃₉Si₂₃N₃₈", "note": "Its record lists doubts.", "r²SCAN": -3.89, "PBEsol": -3.73, "RPBE": -3.31}, {"member": "amorphous W₄N", "note": "Its record lists doubts.", "r²SCAN": -2.9, "PBEsol": -2.89, "RPBE": -2.3}, {"member": "amorphous W₅₀Si₂₀N₃₀", "note": "Its record lists doubts.", "r²SCAN": -3.27, "PBEsol": -3.2, "RPBE": -2.62}, {"member": "amorphous W₆₄B₂₀N₁₆", "note": "Its record lists doubts.", "r²SCAN": -2.69, "PBEsol": -2.69, "RPBE": -2.09}, {"member": "amorphous ZrB₂", "note": "Its record lists doubts.", "r²SCAN": -4.21, "PBEsol": -3.87, "RPBE": -3.38}, {"member": "amorphous Zr₄₁Si₁₁N₄₈", "note": "The mean activation energies are over only 2 of the 3 cells. Its record lists doubts.", "r²SCAN": -5.24, "PBEsol": -4.91, "RPBE": -4.48}]}, {"quantity": "the activation energy of permeation: the highest saddle on the lowest endless chain, from the element's gas (or diamond, or α-boron), in eV", "methods_and_checks": [{"for": ["amorphous Al₆₀Ti₄₀", "amorphous Cu₅₀Ta₅₀", "amorphous Cu₅₀Zr₅₀", "amorphous Hf₄₁Si₁₁N₄₈", "amorphous Ir₄₅Ta₅₅", "amorphous MoN", "amorphous Mo₂C", "amorphous Mo₃₆Si₁₈N₄₆", "amorphous NbN", "amorphous Ni₅₀Ta₅₀", "amorphous Ni₅₀Zr₅₀", "amorphous Ni₅₅W₄₅", "amorphous Ni₆₀Nb₄₀", "amorphous Pd₈₀Si₂₀", "amorphous Ru₃₇Ta₃₇N₂₆", "amorphous Ru₄₆W₂₈N₂₆", "amorphous Ru₅₀Ta₅₀", "amorphous Ru₅₀Ti₅₀", "amorphous Ru₅₀Zr₅₀", "amorphous Ru₇₀Ta₃₀", "amorphous Ru₇₂B₂₈", "amorphous Ru₈₀P₂₀", "amorphous TaB₂", "amorphous TaC", "amorphous Ta₂N", "amorphous Ta₃₆Si₁₄N₅₀", "amorphous Ta₃₉Al₁₄N₄₇", "amorphous Ta₄N", "amorphous Ta₄N₅", "amorphous Ta₅₀C₂₅N₂₅", "amorphous Ta₅₀N₃₂O₁₈", "amorphous Ta₅₀Si₂₀N₃₀", "amorphous Ta₇₅Si₂₅", "amorphous TiB₂", "amorphous TiN", "amorphous TiSi", "amorphous Ti₃₅Al₁₅N₅₀", "amorphous Ti₃₅Si₂₂N₄₃", "amorphous Ti₃₇Al₂₇C₃₆", "amorphous Ti₃₈B₂₅N₃₇", "amorphous Ti₄₂C₁₇N₄₁", "amorphous Ti₄₂Si₈N₅₀", "amorphous Ti₄₇N₃₃O₂₀", "amorphous Ti₆₀Ni₄₀", "amorphous WN", "amorphous WSi₂", "amorphous W₂C", "amorphous W₂N", "amorphous W₃₆Si₁₄N₅₀", "amorphous W₃₉Si₂₃N₃₈", "amorphous W₄N", "amorphous W₅₀Si₂₀N₃₀", "amorphous W₆₄B₂₀N₁₆", "amorphous ZrB₂", "amorphous Zr₄₁Si₁₁N₄₈"], "about": "Plane-wave PAW DFT in VASP 6.6.1, as means over periodic cells of 100 to 120 atoms that learned potentials quenched. The learned potential PET-MAD-S 1.6 mapped the guest's sites and hops. r²SCAN chose among them, and relaxed the lowest site and the highest saddle. PBEsol and RPBE are single points on those structures, scaled to their own volumes of the host, and may themselves prefer others. No value includes vibrations, and the search can miss a lower site or chain. Between the cells of one glass, the activation energy of diffusion has a standard deviation of about 15%. The solution energy's is 0.06 eV for H in alloys and 0.2 eV in nitrides and carbides (of a typical 0.4 eV), 0.2 to 0.3 eV for N, O and F (about 10%), 0.3 to 0.4 eV for B, C and Cl (35 to 50%), and 0.2, 0.45 and 0.7 eV for He, S and Ar (about 20%). Br's is 0.7 eV, as large as its typical value. A smaller difference between two hosts may be chance. This sort of case hasn't been checked against measurements. For H in metallic glasses, the same calculation mostly gave barriers that were too high, by 30 to 80%, and too low a D."}, {"for": ["amorphous Co₅₀Ta₅₀", "amorphous Co₅₀Zr₅₀", "amorphous Co₅₅W₄₅", "amorphous Co₆₉W₁₄P₁₇", "amorphous Ni₈₀P₂₀", "amorphous VN"], "about": "Plane-wave PAW DFT in VASP 6.6.1, as means over periodic cells of 100 to 120 atoms that learned potentials quenched. The learned potential PET-MAD-S 1.6 mapped the guest's sites and hops. PBEsol chose among them, and relaxed the lowest site and the highest saddle. r²SCAN and RPBE are single points on those structures, scaled to their own volumes of the host, and may themselves prefer others. r²SCAN overstates this host's moments. No value includes vibrations, and the search can miss a lower site or chain. Between the cells of one glass, the activation energy of diffusion has a standard deviation of about 15%. The solution energy's is 0.06 eV for H in alloys and 0.2 eV in nitrides and carbides (of a typical 0.4 eV), 0.2 to 0.3 eV for N, O and F (about 10%), 0.3 to 0.4 eV for B, C and Cl (35 to 50%), and 0.2, 0.45 and 0.7 eV for He, S and Ar (about 20%). Br's is 0.7 eV, as large as its typical value. A smaller difference between two hosts may be chance. This sort of case hasn't been checked against measurements. For H in metallic glasses, the same calculation mostly gave barriers that were too high, by 30 to 80%, and too low a D."}], "members": [{"member": "amorphous Al₆₀Ti₄₀", "r²SCAN": -3.09, "PBEsol": -3.03, "RPBE": -2.5}, {"member": "amorphous Co₅₀Ta₅₀"}, {"member": "amorphous Co₅₀Zr₅₀"}, {"member": "amorphous Co₅₅W₄₅"}, {"member": "amorphous Co₆₉W₁₄P₁₇"}, {"member": "amorphous Cu₅₀Ta₅₀", "note": "Its record lists doubts.", "r²SCAN": -2.27, "PBEsol": -2.22, "RPBE": -1.72}, {"member": "amorphous Cu₅₀Zr₅₀", "note": "Its record lists doubts.", "r²SCAN": -3.98, "PBEsol": -3.78, "RPBE": -3.36}, {"member": "amorphous Hf₄₁Si₁₁N₄₈", "note": "Its record lists doubts.", "r²SCAN": -2.61, "PBEsol": -2.46, "RPBE": -2.06}, {"member": "amorphous Ir₄₅Ta₅₅", "note": "Its record lists doubts.", "r²SCAN": -1.51, "PBEsol": -1.54, "RPBE": -1.01}, {"member": "amorphous MoN", "note": "The mean activation energies are over only 1 of the 3 cells. Its record lists doubts.", "r²SCAN": -0.56, "PBEsol": -0.67, "RPBE": -0.16}, {"member": "amorphous Mo₂C", "note": "Its record lists doubts.", "r²SCAN": -0.17, "PBEsol": -0.16}, {"member": "amorphous Mo₃₆Si₁₈N₄₆", "note": "Its record lists doubts.", "r²SCAN": -0.44, "PBEsol": -0.3, "RPBE": 0.09}, {"member": "amorphous NbN", "note": "Its record lists doubts.", "r²SCAN": -1.46, "RPBE": -0.83}, {"member": "amorphous Ni₅₀Ta₅₀", "note": "Its record lists doubts.", "r²SCAN": -1.9, "PBEsol": -1.88, "RPBE": -1.38}, {"member": "amorphous Ni₅₀Zr₅₀", "note": "Its record lists doubts.", "r²SCAN": -3.63, "PBEsol": -3.43, "RPBE": -2.91}, {"member": "amorphous Ni₅₅W₄₅", "note": "Its record lists doubts.", "r²SCAN": -0.45, "PBEsol": -0.52, "RPBE": 0.03}, {"member": "amorphous Ni₆₀Nb₄₀", "note": "Its record lists doubts.", "r²SCAN": -1.92, "PBEsol": -1.83, "RPBE": -1.34}, {"member": "amorphous Ni₈₀P₂₀"}, {"member": "amorphous Pd₈₀Si₂₀", "PBEsol": 0.56, "RPBE": 0.92}, {"member": "amorphous Ru₃₇Ta₃₇N₂₆", "note": "Its record lists doubts.", "r²SCAN": -0.97, "PBEsol": -0.93, "RPBE": -0.45}, {"member": "amorphous Ru₄₆W₂₈N₂₆", "note": "The mean activation energies are over only 1 of the 3 cells. Its record lists doubts.", "PBEsol": -0.11}, {"member": "amorphous Ru₅₀Ta₅₀", "r²SCAN": -1.71, "PBEsol": -1.69, "RPBE": -1.2}, {"member": "amorphous Ru₅₀Ti₅₀", "r²SCAN": -2.56, "PBEsol": -2.54, "RPBE": -1.99}, {"member": "amorphous Ru₅₀Zr₅₀", "note": "Its record lists doubts.", "r²SCAN": -2.92, "PBEsol": -2.73, "RPBE": -2.28}, {"member": "amorphous Ru₇₀Ta₃₀", "note": "Its record lists doubts.", "r²SCAN": -0.79, "PBEsol": -0.8, "RPBE": -0.33}, {"member": "amorphous Ru₇₂B₂₈", "note": "The mean activation energies are over only 2 of the 3 cells. Its record lists doubts.", "r²SCAN": 1.01, "PBEsol": 1.02, "RPBE": 1.35}, {"member": "amorphous Ru₈₀P₂₀", "note": "Its record lists doubts.", "r²SCAN": 0.76, "PBEsol": 0.73, "RPBE": 1.13}, {"member": "amorphous TaB₂", "note": "Its record lists doubts.", "PBEsol": 0.58, "RPBE": 0.97}, {"member": "amorphous TaC", "note": "Its record lists doubts.", "r²SCAN": -0.51, "RPBE": -0.03}, {"member": "amorphous Ta₂N", "note": "Its record lists doubts.", "r²SCAN": -2.13, "PBEsol": -2.09, "RPBE": -1.63}, {"member": "amorphous Ta₃₆Si₁₄N₅₀", "note": "The mean activation energies are over only 2 of the 3 cells. Its record lists doubts.", "r²SCAN": -1.63, "PBEsol": -1.62, "RPBE": -1.08}, {"member": "amorphous Ta₃₉Al₁₄N₄₇", "note": "Its record lists doubts.", "r²SCAN": -2.06, "PBEsol": -2.12, "RPBE": -1.54}, {"member": "amorphous Ta₄N", "note": "Its record lists doubts.", "r²SCAN": -2.31, "PBEsol": -2.25, "RPBE": -1.74}, {"member": "amorphous Ta₄N₅", "note": "Its record lists doubts.", "r²SCAN": -1.06, "PBEsol": -0.87}, {"member": "amorphous Ta₅₀C₂₅N₂₅", "note": "Its record lists doubts.", "r²SCAN": -1.44, "PBEsol": -1.39, "RPBE": -0.98}, {"member": "amorphous Ta₅₀N₃₂O₁₈", "note": "The chain is one on which the added O atom itself travels. Trading places with the host's own O wasn't searched, and may be easier. Its record lists doubts.", "r²SCAN": -1.86, "PBEsol": -1.66, "RPBE": -1.36}, {"member": "amorphous Ta₅₀Si₂₀N₃₀", "note": "Its record lists doubts.", "r²SCAN": -1.23, "PBEsol": -1.15, "RPBE": -0.75}, {"member": "amorphous Ta₇₅Si₂₅", "note": "Its record lists doubts.", "r²SCAN": -2.03, "PBEsol": -2.07, "RPBE": -1.51}, {"member": "amorphous TiB₂", "note": "Its record lists doubts."}, {"member": "amorphous TiN", "note": "The mean activation energies are over only 1 of the 2 cells. Its record lists doubts.", "r²SCAN": -1.64, "PBEsol": -1.41, "RPBE": -0.96}, {"member": "amorphous TiSi", "note": "Its record lists doubts.", "r²SCAN": -2.01, "PBEsol": -1.97, "RPBE": -1.52}, {"member": "amorphous Ti₃₅Al₁₅N₅₀", "note": "The mean activation energies are over only 2 of the 3 cells. Its record lists doubts.", "r²SCAN": -1.95, "PBEsol": -1.75, "RPBE": -1.51}, {"member": "amorphous Ti₃₅Si₂₂N₄₃", "note": "Its record lists doubts.", "r²SCAN": -2.12, "PBEsol": -2.01, "RPBE": -1.5}, {"member": "amorphous Ti₃₇Al₂₇C₃₆", "note": "Its record lists doubts.", "r²SCAN": -3.19, "PBEsol": -3.03, "RPBE": -2.55}, {"member": "amorphous Ti₃₈B₂₅N₃₇", "note": "Its record lists doubts.", "r²SCAN": -1.33, "PBEsol": -1.29, "RPBE": -0.85}, {"member": "amorphous Ti₄₂C₁₇N₄₁", "note": "Its record lists doubts.", "r²SCAN": -0.73, "PBEsol": -0.61}, {"member": "amorphous Ti₄₂Si₈N₅₀", "note": "Its record lists doubts.", "r²SCAN": -1.94, "PBEsol": -2.02, "RPBE": -1.42}, {"member": "amorphous Ti₄₇N₃₃O₂₀", "note": "The chain is one on which the added O atom itself travels. Trading places with the host's own O wasn't searched, and may be easier. Its record lists doubts.", "r²SCAN": -2.18, "PBEsol": -1.92, "RPBE": -1.5}, {"member": "amorphous Ti₆₀Ni₄₀", "r²SCAN": -3.64, "PBEsol": -3.53, "RPBE": -3.01}, {"member": "amorphous VN", "note": "The mean activation energies are over only 2 of the 3 cells. Its record lists doubts.", "PBEsol": -0.74, "r²SCAN": -0.74, "RPBE": -0.31}, {"member": "amorphous WN", "note": "The mean activation energies are over only 1 of the 3 cells. Its record lists doubts.", "r²SCAN": -0.03, "PBEsol": -0.21, "RPBE": 0.3}, {"member": "amorphous WSi₂", "note": "Its record lists doubts.", "r²SCAN": -0.46, "PBEsol": -0.58, "RPBE": -0.1}, {"member": "amorphous W₂C", "note": "Its record lists doubts.", "RPBE": 0.74}, {"member": "amorphous W₂N", "note": "Its record lists doubts.", "PBEsol": -0.46, "RPBE": -0.03}, {"member": "amorphous W₃₆Si₁₄N₅₀", "PBEsol": -0.67, "RPBE": -0.07}, {"member": "amorphous W₃₉Si₂₃N₃₈", "note": "Its record lists doubts.", "r²SCAN": -0.51, "PBEsol": -0.65, "RPBE": -0.06}, {"member": "amorphous W₄N", "note": "Its record lists doubts.", "PBEsol": -0.69, "RPBE": -0.17}, {"member": "amorphous W₅₀Si₂₀N₃₀", "note": "Its record lists doubts.", "r²SCAN": -0.67, "RPBE": -0.2}, {"member": "amorphous W₆₄B₂₀N₁₆", "note": "Its record lists doubts.", "PBEsol": -0.38, "RPBE": -0.02}, {"member": "amorphous ZrB₂", "note": "Its record lists doubts.", "r²SCAN": -1.32, "PBEsol": -1.29, "RPBE": -0.82}, {"member": "amorphous Zr₄₁Si₁₁N₄₈", "note": "The mean activation energies are over only 2 of the 3 cells. Its record lists doubts.", "r²SCAN": -2.51, "PBEsol": -2.33, "RPBE": -1.89}]}, {"quantity": "the activation energy of diffusion: the highest saddle on the lowest endless chain, over the lowest site, in eV", "methods_and_checks": [{"for": ["amorphous Al₆₀Ti₄₀", "amorphous Cu₅₀Ta₅₀", "amorphous Cu₅₀Zr₅₀", "amorphous Hf₄₁Si₁₁N₄₈", "amorphous Ir₄₅Ta₅₅", "amorphous MoN", "amorphous Mo₂C", "amorphous Mo₃₆Si₁₈N₄₆", "amorphous NbN", "amorphous Ni₅₀Ta₅₀", "amorphous Ni₅₀Zr₅₀", "amorphous Ni₅₅W₄₅", "amorphous Ni₆₀Nb₄₀", "amorphous Pd₈₀Si₂₀", "amorphous Ru₃₇Ta₃₇N₂₆", "amorphous Ru₄₆W₂₈N₂₆", "amorphous Ru₅₀Ta₅₀", "amorphous Ru₅₀Ti₅₀", "amorphous Ru₅₀Zr₅₀", "amorphous Ru₇₀Ta₃₀", "amorphous Ru₇₂B₂₈", "amorphous Ru₈₀P₂₀", "amorphous TaB₂", "amorphous TaC", "amorphous Ta₂N", "amorphous Ta₃₆Si₁₄N₅₀", "amorphous Ta₃₉Al₁₄N₄₇", "amorphous Ta₄N", "amorphous Ta₄N₅", "amorphous Ta₅₀C₂₅N₂₅", "amorphous Ta₅₀N₃₂O₁₈", "amorphous Ta₅₀Si₂₀N₃₀", "amorphous Ta₇₅Si₂₅", "amorphous TiB₂", "amorphous TiN", "amorphous TiSi", "amorphous Ti₃₅Al₁₅N₅₀", "amorphous Ti₃₅Si₂₂N₄₃", "amorphous Ti₃₇Al₂₇C₃₆", "amorphous Ti₃₈B₂₅N₃₇", "amorphous Ti₄₂C₁₇N₄₁", "amorphous Ti₄₂Si₈N₅₀", "amorphous Ti₄₇N₃₃O₂₀", "amorphous Ti₆₀Ni₄₀", "amorphous WN", "amorphous WSi₂", "amorphous W₂C", "amorphous W₂N", "amorphous W₃₆Si₁₄N₅₀", "amorphous W₃₉Si₂₃N₃₈", "amorphous W₄N", "amorphous W₅₀Si₂₀N₃₀", "amorphous W₆₄B₂₀N₁₆", "amorphous ZrB₂", "amorphous Zr₄₁Si₁₁N₄₈"], "about": "Plane-wave PAW DFT in VASP 6.6.1, as means over periodic cells of 100 to 120 atoms that learned potentials quenched. The learned potential PET-MAD-S 1.6 mapped the guest's sites and hops. r²SCAN chose among them, and relaxed the lowest site and the highest saddle. PBEsol and RPBE are single points on those structures, scaled to their own volumes of the host, and may themselves prefer others. No value includes vibrations, and the search can miss a lower site or chain. Between the cells of one glass, the activation energy of diffusion has a standard deviation of about 15%. The solution energy's is 0.06 eV for H in alloys and 0.2 eV in nitrides and carbides (of a typical 0.4 eV), 0.2 to 0.3 eV for N, O and F (about 10%), 0.3 to 0.4 eV for B, C and Cl (35 to 50%), and 0.2, 0.45 and 0.7 eV for He, S and Ar (about 20%). Br's is 0.7 eV, as large as its typical value. A smaller difference between two hosts may be chance. This sort of case hasn't been checked against measurements. For H in metallic glasses, the same calculation mostly gave barriers that were too high, by 30 to 80%, and too low a D."}, {"for": ["amorphous Co₅₀Ta₅₀", "amorphous Co₅₀Zr₅₀", "amorphous Co₅₅W₄₅", "amorphous Co₆₉W₁₄P₁₇", "amorphous Ni₈₀P₂₀", "amorphous VN"], "about": "Plane-wave PAW DFT in VASP 6.6.1, as means over periodic cells of 100 to 120 atoms that learned potentials quenched. The learned potential PET-MAD-S 1.6 mapped the guest's sites and hops. PBEsol chose among them, and relaxed the lowest site and the highest saddle. r²SCAN and RPBE are single points on those structures, scaled to their own volumes of the host, and may themselves prefer others. r²SCAN overstates this host's moments. No value includes vibrations, and the search can miss a lower site or chain. Between the cells of one glass, the activation energy of diffusion has a standard deviation of about 15%. The solution energy's is 0.06 eV for H in alloys and 0.2 eV in nitrides and carbides (of a typical 0.4 eV), 0.2 to 0.3 eV for N, O and F (about 10%), 0.3 to 0.4 eV for B, C and Cl (35 to 50%), and 0.2, 0.45 and 0.7 eV for He, S and Ar (about 20%). Br's is 0.7 eV, as large as its typical value. A smaller difference between two hosts may be chance. This sort of case hasn't been checked against measurements. For H in metallic glasses, the same calculation mostly gave barriers that were too high, by 30 to 80%, and too low a D."}], "members": [{"member": "amorphous Al₆₀Ti₄₀", "r²SCAN": 1.81, "PBEsol": 1.82, "RPBE": 1.68}, {"member": "amorphous Co₅₀Ta₅₀"}, {"member": "amorphous Co₅₀Zr₅₀"}, {"member": "amorphous Co₅₅W₄₅"}, {"member": "amorphous Co₆₉W₁₄P₁₇"}, {"member": "amorphous Cu₅₀Ta₅₀", "note": "Its record lists doubts.", "r²SCAN": 1.91, "PBEsol": 1.85, "RPBE": 1.73}, {"member": "amorphous Cu₅₀Zr₅₀", "note": "Its record lists doubts.", "r²SCAN": 1.88, "PBEsol": 1.91, "RPBE": 1.58}, {"member": "amorphous Hf₄₁Si₁₁N₄₈", "note": "Its record lists doubts.", "r²SCAN": 2.87, "PBEsol": 2.54, "RPBE": 2.47}, {"member": "amorphous Ir₄₅Ta₅₅", "note": "Its record lists doubts.", "r²SCAN": 2.29, "PBEsol": 2.06, "RPBE": 2.08}, {"member": "amorphous MoN", "note": "The mean activation energies are over only 1 of the 3 cells. Its record lists doubts.", "r²SCAN": 2.6, "PBEsol": 2.46, "RPBE": 2.23}, {"member": "amorphous Mo₂C", "note": "Its record lists doubts.", "r²SCAN": 2.43, "PBEsol": 2.47, "RPBE": 2.34}, {"member": "amorphous Mo₃₆Si₁₈N₄₆", "note": "Its record lists doubts.", "r²SCAN": 3.09, "PBEsol": 2.99, "RPBE": 2.93}, {"member": "amorphous NbN", "note": "Its record lists doubts.", "r²SCAN": 2.76, "PBEsol": 2.83, "RPBE": 2.53}, {"member": "amorphous Ni₅₀Ta₅₀", "note": "Its record lists doubts.", "r²SCAN": 2.11, "PBEsol": 2.03, "RPBE": 1.89}, {"member": "amorphous Ni₅₀Zr₅₀", "note": "Its record lists doubts.", "r²SCAN": 1.76, "PBEsol": 1.69, "RPBE": 1.58}, {"member": "amorphous Ni₅₅W₄₅", "note": "Its record lists doubts.", "r²SCAN": 1.93, "PBEsol": 1.93, "RPBE": 1.83}, {"member": "amorphous Ni₆₀Nb₄₀", "note": "Its record lists doubts.", "r²SCAN": 1.69, "PBEsol": 1.73, "RPBE": 1.57}, {"member": "amorphous Ni₈₀P₂₀"}, {"member": "amorphous Pd₈₀Si₂₀", "r²SCAN": 1.44, "PBEsol": 1.23, "RPBE": 1.31}, {"member": "amorphous Ru₃₇Ta₃₇N₂₆", "note": "Its record lists doubts.", "r²SCAN": 2.46, "PBEsol": 2.38, "RPBE": 2.27}, {"member": "amorphous Ru₄₆W₂₈N₂₆", "note": "The mean activation energies are over only 1 of the 3 cells. Its record lists doubts.", "r²SCAN": 2.11, "PBEsol": 2.24, "RPBE": 1.99}, {"member": "amorphous Ru₅₀Ta₅₀", "r²SCAN": 1.73, "PBEsol": 1.62, "RPBE": 1.55}, {"member": "amorphous Ru₅₀Ti₅₀", "r²SCAN": 1.88, "PBEsol": 1.74, "RPBE": 1.7}, {"member": "amorphous Ru₅₀Zr₅₀", "note": "Its record lists doubts.", "r²SCAN": 2.11, "PBEsol": 2.06, "RPBE": 1.92}, {"member": "amorphous Ru₇₀Ta₃₀", "note": "Its record lists doubts.", "r²SCAN": 2.03, "PBEsol": 1.97, "RPBE": 1.85}, {"member": "amorphous Ru₇₂B₂₈", "note": "The mean activation energies are over only 2 of the 3 cells. Its record lists doubts.", "r²SCAN": 1.74, "PBEsol": 1.7, "RPBE": 1.59}, {"member": "amorphous Ru₈₀P₂₀", "note": "Its record lists doubts.", "r²SCAN": 1.47, "PBEsol": 1.44, "RPBE": 1.33}, {"member": "amorphous TaB₂", "note": "Its record lists doubts.", "r²SCAN": 3.1, "PBEsol": 3.02, "RPBE": 2.85}, {"member": "amorphous TaC", "note": "Its record lists doubts.", "r²SCAN": 3.53, "PBEsol": 3.53, "RPBE": 3.3}, {"member": "amorphous Ta₂N", "note": "Its record lists doubts.", "r²SCAN": 2.1, "PBEsol": 1.94, "RPBE": 1.88}, {"member": "amorphous Ta₃₆Si₁₄N₅₀", "note": "The mean activation energies are over only 2 of the 3 cells. Its record lists doubts.", "r²SCAN": 2.72, "PBEsol": 2.56, "RPBE": 2.58}, {"member": "amorphous Ta₃₉Al₁₄N₄₇", "note": "Its record lists doubts.", "r²SCAN": 2.66, "PBEsol": 2.36, "RPBE": 2.44}, {"member": "amorphous Ta₄N", "note": "Its record lists doubts.", "r²SCAN": 2.05, "PBEsol": 1.93, "RPBE": 1.86}, {"member": "amorphous Ta₄N₅", "note": "Its record lists doubts.", "r²SCAN": 3.49, "PBEsol": 3.5, "RPBE": 3.23}, {"member": "amorphous Ta₅₀C₂₅N₂₅", "note": "Its record lists doubts.", "r²SCAN": 2.59, "PBEsol": 2.61, "RPBE": 2.38}, {"member": "amorphous Ta₅₀N₃₂O₁₈", "note": "The chain is one on which the added O atom itself travels. Trading places with the host's own O wasn't searched, and may be easier. Its record lists doubts.", "r²SCAN": 2.47, "PBEsol": 2.6, "RPBE": 2.27}, {"member": "amorphous Ta₅₀Si₂₀N₃₀", "note": "Its record lists doubts.", "r²SCAN": 2.52, "PBEsol": 2.63, "RPBE": 2.3}, {"member": "amorphous Ta₇₅Si₂₅", "note": "Its record lists doubts.", "r²SCAN": 2.02, "PBEsol": 1.97, "RPBE": 1.81}, {"member": "amorphous TiB₂", "note": "Its record lists doubts."}, {"member": "amorphous TiN", "note": "The mean activation energies are over only 1 of the 2 cells. Its record lists doubts.", "r²SCAN": 3.47, "PBEsol": 3.39, "RPBE": 3.32}, {"member": "amorphous TiSi", "note": "Its record lists doubts.", "r²SCAN": 2.07, "PBEsol": 2.03, "RPBE": 1.88}, {"member": "amorphous Ti₃₅Al₁₅N₅₀", "note": "The mean activation energies are over only 2 of the 3 cells. Its record lists doubts.", "r²SCAN": 3.23, "PBEsol": 3.13, "RPBE": 2.76}, {"member": "amorphous Ti₃₅Si₂₂N₄₃", "note": "Its record lists doubts.", "r²SCAN": 2.42, "PBEsol": 2.29, "RPBE": 2.29}, {"member": "amorphous Ti₃₇Al₂₇C₃₆", "note": "Its record lists doubts.", "r²SCAN": 1.61, "PBEsol": 1.41, "RPBE": 1.46}, {"member": "amorphous Ti₃₈B₂₅N₃₇", "note": "Its record lists doubts.", "r²SCAN": 3.36, "PBEsol": 3.27, "RPBE": 3.12}, {"member": "amorphous Ti₄₂C₁₇N₄₁", "note": "Its record lists doubts.", "PBEsol": 3.29, "RPBE": 3.07}, {"member": "amorphous Ti₄₂Si₈N₅₀", "note": "Its record lists doubts.", "r²SCAN": 3.18, "PBEsol": 2.79, "RPBE": 2.92}, {"member": "amorphous Ti₄₇N₃₃O₂₀", "note": "The chain is one on which the added O atom itself travels. Trading places with the host's own O wasn't searched, and may be easier. Its record lists doubts.", "r²SCAN": 2.77, "PBEsol": 2.81, "RPBE": 2.67}, {"member": "amorphous Ti₆₀Ni₄₀", "r²SCAN": 2.24, "PBEsol": 2.21, "RPBE": 1.94}, {"member": "amorphous VN", "note": "The mean activation energies are over only 2 of the 3 cells. Its record lists doubts.", "PBEsol": 2.77, "r²SCAN": 2.95, "RPBE": 2.59}, {"member": "amorphous WN", "note": "The mean activation energies are over only 1 of the 3 cells. Its record lists doubts.", "r²SCAN": 2.64, "PBEsol": 2.43, "RPBE": 2.35}, {"member": "amorphous WSi₂", "note": "Its record lists doubts.", "r²SCAN": 2.59, "PBEsol": 2.29, "RPBE": 2.3}, {"member": "amorphous W₂C", "note": "Its record lists doubts.", "r²SCAN": 2.78, "PBEsol": 2.77, "RPBE": 2.63}, {"member": "amorphous W₂N", "note": "Its record lists doubts.", "r²SCAN": 2.99, "PBEsol": 3.0, "RPBE": 2.79}, {"member": "amorphous W₃₆Si₁₄N₅₀", "r²SCAN": 3.91, "RPBE": 3.47}, {"member": "amorphous W₃₉Si₂₃N₃₈", "note": "Its record lists doubts.", "r²SCAN": 3.38, "PBEsol": 3.08, "RPBE": 3.25}, {"member": "amorphous W₄N", "note": "Its record lists doubts.", "r²SCAN": 2.27, "PBEsol": 2.19, "RPBE": 2.13}, {"member": "amorphous W₅₀Si₂₀N₃₀", "note": "Its record lists doubts.", "r²SCAN": 2.59, "PBEsol": 2.56, "RPBE": 2.42}, {"member": "amorphous W₆₄B₂₀N₁₆", "note": "Its record lists doubts.", "r²SCAN": 2.32, "PBEsol": 2.31, "RPBE": 2.07}, {"member": "amorphous ZrB₂", "note": "Its record lists doubts.", "r²SCAN": 2.89, "PBEsol": 2.58, "RPBE": 2.56}, {"member": "amorphous Zr₄₁Si₁₁N₄₈", "note": "The mean activation energies are over only 2 of the 3 cells. Its record lists doubts.", "r²SCAN": 2.62, "PBEsol": 2.48, "RPBE": 2.39}]}]}